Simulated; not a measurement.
{"formula": "Sc5Ge3", "space_group": "P6_3/mcm", "property": "dilute substitutional solute", "of": {"solute": "Ir"}, "method": {"name": "r²SCAN supercell, relaxed in a fixed cell and corrected for its strain", "program": "dft", "known_error": "In pure non-magnetic metals, plain r²SCAN missed 22 measured heats of solution by 0.13 eV on average and up to 0.5, 32 changes of volume by 0.6 Å³ and up to 3.8, with transition metals' the worst, and 18 bindings with a vacancy by 0.07 eV and up to 0.2, and all three heats at saturation were 0.3 to 0.7 eV too high; no compound was checked."}, "notes": ["One atom of Ir took the place of one of Ge or Sc in a supercell of 48 atoms that repeats every 9.9 Å, and the atoms were relaxed in the fixed cell. Each of three unlike sites was calculated.", "No site between the atoms was calculated. Each relaxation kept its starting symmetry, so a lower form with less would have been missed. Zero-point motion and the entropy of vibrations are left out.", "An element's sites are numbered in the order in which the structure lists them."], "structure": {"cell": {"a": 7.936, "c": 5.902}, "sites": [["Sc", "4d", "1/3", "2/3", 0], ["Sc", "6g", 0.2412, 0, 0.25], ["Ge", "6g", 0.607, 0, 0.25]], "relaxed_in": "r²SCAN", "starting_structure": "a calculated one from the Materials Project"}, "values": {"replaces": "Ge", "heat_of_solution_from_its_element_eV": -2.0, "chemical_potential_of_the_replaced_atom_for_that_heat_from_its_element_eV": -2.45, "heat_of_solution_at_saturation_eV": 0.45, "change_of_volume_Å3_per_solute_atom": -1.0}, "ground_state": {"method": "r²SCAN", "program": "dft", "energy_above_hull_meV_per_atom": 0, "magnetic_order": "none"}, "notes_on_the_results": {"notes": ["Its heat of solution on Ge is −2.00 eV, counted from fcc Ir (space group Fm-3m), so dissolving it gives off heat. That is for the growth of the host that favours the solute most, with a chemical potential, counted from the element at 0 K, of −2.45 eV for Ge, in equilibrium with elemental Sc. It would be 0.21 eV on Sc1 and 0.39 eV on Sc2, in the growth that favours each. So those differences aren't site preferences. In a growth in which the host is poorest in Ge, the Ir prefers the site of Ge to that of Sc1 by 3.07 eV. In a growth in which the host is poorest in Sc, the Ir prefers the site of Ge to that of Sc1 by 0.79 eV. At saturation the heat on Ge is 0.45 eV, with chemical potentials, counted from the elements at 0 K, of −1.93 eV for Ir and −1.92 eV for Ge, in equilibrium with solid ScIr from the Materials Project and solid Sc₁₁Ir₄ from the Materials Project. The higher that is, the less dissolves.", "Relaxing moves the nearest atoms: 9 Sc by between 0.11 Å inwards and 0.01 Å outwards. By the cell's stress and the host's bulk modulus, each atom of Ir would shrink the crystal by 1.0 Å³, or 5% of a mean atom's volume. The Ir has next to no moment."]}, "run_times": {"this_property": ["Choice of a supercell: 2 s on 16 vCPUs (AMD EPYC).", "r²SCAN single point (16 atoms, 525 k-points): 5 s on one H100 GPU.", "r²SCAN single point, 8 runs: from 83 s (16 atoms, 525 k-points) to 13 min (48 atoms, 175 k-points, spin-polarised) on 16 vCPUs (AMD EPYC), summing to 30 min.", "r²SCAN relaxation in a fixed cell, 7 runs (48 atoms, 3×3×3 k-mesh): from 45 s (5 steps) to 4.4 min (spin-polarised, 4 steps) on 16 vCPUs (AMD EPYC), summing to 12 min.", "Together these used 11 vCPU-hours and 5 s of an H100.", "Its runs, timed or not, include those on the perfect crystal, but not any shared ones behind its elements' energies and its competing phases."]}}